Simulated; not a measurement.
{"formula": "Ra2SrReO6", "space_group": "R-3", "property": "relaxed structure and formation energy", "method": {"name": "r²SCAN", "program": "dft", "known_error": "On oxides and halides in our tests, it missed measured formation enthalpies by 0.07 eV per atom and volumes by 1% on average."}, "notes": ["A learned potential took the relaxation's first steps, and DFT finished it. No distortion of lower symmetry was looked for, except any that an order of spins or orbitals brings, so the crystal may be unstable against one.", "The values with spin–orbit coupling rest on a further run, with no atom moved and the spins started along c. All the others leave it out.", "The hull is built from a list of measured and predicted phases of these elements, in the same method. Most of those were relaxed by a learned potential and then loosely by DFT, which in a few left the potential's cell as it was.", "In our tests the cohesive energies of 22 transition metals missed by 0.4 eV per atom on average, and a compound carries its elements' errors in proportion.", "The formation energy is relative to bcc Ra, fcc Sr (ferromagnetic in r²SCAN, unlike the real metal; the moments lower that metal by about 8 meV per Sr atom), hcp Re and O₂ molecules.", "Our list of phases has no other structure of this formula, so none was compared.", "Nearly all the compounds of Ra from which the hull is built are copies of like elements' compounds, so a missing competing phase is likelier than usual.", "Radium has no stable isotope, so this crystal is radioactive.", "The magnetic orders were compared without spin–orbit coupling, which is strong on Re, and can change which is lowest.", "r²SCAN can choose the wrong magnetic order, or give one to a crystal that really has none."], "caution": "Some of these results are doubtful; see the notes after them.", "values": {"formation_energy_eV_per_atom": -2.65, "energy_above_hull_meV_per_atom": 0, "cohesive_energy_eV_per_atom": 5.58, "band_gap_eV": 0.06, "gap_is_direct": false, "least_direct_gap_eV": 0.13, "density_g_per_cm3": 8.4, "volume_Å3_per_atom": 16.24, "magnetic_order": "ferromagnetic", "kind_of_order_is_decided_in_this_method": false, "net_moment_μB_per_formula_unit": 1.0, "formation_energy_with_spin_orbit_eV_per_atom": -2.644, "band_gap_with_spin_orbit_eV": 0.0, "dimensions_of_bonding": 3, "is_polar": false, "nearest_neighbours_Å": {"Re–O": 1.92, "Sr–O": 2.42, "Ra–O": 2.93}, "neighbours": {"Ra": "12 O at 2.93 to 3.24 Å [RaO₁₂ cuboctahedron]", "Sr": "6 O at 2.42 Å [SrO₆ octahedron]", "Re": "6 O at 1.92 Å [ReO₆ octahedron]", "O": "1 Re at 1.92 Å, 1 Sr at 2.42 Å and 4 Ra at 2.93 to 3.24 Å"}, "shortest_distances_of_other_pairs_Å": {"Ra–Re": 3.72, "Ra–Sr": 3.73}, "lowest_mixture_of_other_formulas": [{"formula": "Ra2ReO5", "space_group": "Pnma", "share_of_atoms": 0.8, "formation_energy_eV_per_atom": -2.497, "structure_is_by_analogy": true}, {"formula": "SrO", "space_group": "Fm-3m", "share_of_atoms": 0.2, "formation_energy_eV_per_atom": -2.976, "structure_is_from": "the Materials Project"}], "energy_above_that_mixture_meV_per_atom": -57}, "structure": {"cell": {"a": 6.146, "c": 14.893}, "sites": [["Ra", "6c", 0, 0, 0.2505], ["Sr", "3a", 0, 0, 0], ["Re", "3b", 0, 0, 0.5], ["O", "18f", 0.0379, 0.4932, 0.2401]], "relaxed_in": "r²SCAN", "before_relaxation": {"source": "a guess, made by putting other elements into another crystal's structure, with its cell estimated from like compounds, by learned potentials and a fit to DFT's volumes", "space_group": "R-3", "cell": {"a": 6.151, "c": 14.715}, "sites": [["Ra", "6c", 0, 0, 0.2517], ["Sr", "3a", 0, 0, 0], ["Re", "3b", 0, 0, 0.5], ["O", "18f", 0.0389, 0.4857, 0.2424]]}}, "notes_on_the_results": {"notes": ["Through its 12 O, Ra shares faces with 6 Ra, 4 Sr and 4 Re, and corners with 12 Ra. Through its 6 O, Sr shares faces with 8 Ra, and corners with 6 Re. Through its 6 O, Re shares faces with 8 Ra, and corners with 6 Sr.", "The relaxed crystal is itself among the listed phases, one built by analogy with a form of Ba₂SrReO₆.", "The magnetic order is undecided, since the lowest states are too close to rank with confidence.", "The Re ions lie on a symmetry axis and, by a rough count from the net moment, may have their d level partly filled, and no run started from a Jahn–Teller distortion that alternates from ion to ion. So r²SCAN could have missed a gap that needs such a distortion, or an order of the orbitals or charges.", "The band gap is indirect, from a point near k = (0.48, 0, 0.21) to a point near k = (0.15, 0.12, 0.03). Both edges of the gap belong to the majority spin. The least direct gap within one spin lies at a point near k = (0.28, 0.1, 0.11). Here k is in the reciprocal axes of the conventional cell.", "With spin–orbit coupling any gap is at most 0.03 eV.", "Without a U, the gap in r²SCAN of a compound with moments on an open d shell can be several times too narrow."]}, "run_times": {"relaxation_and_ground_state": ["The learned potential PET-MAD, first guess at the structure, which DFT may not use (10 atoms): 12 s on 4 vCPUs (Intel Xeon).", "r²SCAN single point, 4 runs (10 atoms): from 17 s (5×5×5 k-mesh, light settings) to 1.7 min (4×4×4 k-mesh, spin-polarised) on 4 vCPUs (Intel Xeon), summing to 3.7 min.", "r²SCAN single point, 7 runs (spin-polarised): from 8 s (10 atoms, 256 k-points, light settings) to 2.3 min (40 atoms, 64 k-points, light settings) on 16 vCPUs, summing to 6.0 min.", "r²SCAN relaxation (10 atoms, 6×6×6 k-mesh, spin-polarised, 8 steps): 82 s on 16 vCPUs (Intel Xeon).", "r²SCAN single point with band energies, 4 runs (10 atoms, spin-polarised): from 19 s (6×6×6 k-mesh, bands at 18 k-points) to 51 s (8×8×8 k-mesh, bands at 248 k-points) on 16 vCPUs (Intel Xeon), summing to 2.7 min.", "r²SCAN+SOC single point with band energies (10 atoms, 6×6×6 k-mesh, bands at 18 k-points): 2.2 min on 16 vCPUs (Intel Xeon).", "Together these used 3.5 vCPU-hours."]}}